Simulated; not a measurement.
{"formula": "Ti5Pt4Ga", "space_group": "P4/mmm", "property": "relaxed structure and formation energy", "method": {"name": "r²SCAN", "program": "dft", "known_error": "On alloys and other crystals with few anions or none in our tests, it missed measured formation enthalpies by 0.05 eV per atom and volumes by 1.5% on average. Its competing phases and elements may have used any of our builds. Put on one zero, their energies agreed within 0.13 meV per atom in nine of ten, but about one magnetic run in fifty ended in another state."}, "notes": ["A learned potential took the relaxation's first steps, and DFT finished it. No distortion of lower symmetry was looked for, except any that an order of spins or orbitals brings, so the crystal may be unstable against one.", "The values with spin–orbit coupling rest on a further run, with no atom moved and the spins started along c. All the others leave it out.", "The hull is built from a list of measured and predicted phases of these elements, in the same method. Most of those were relaxed by a learned potential and then loosely by DFT, which in a few left the potential's cell as it was.", "In our tests the cohesive energies of 22 transition metals missed by 0.4 eV per atom on average, and a compound carries its elements' errors in proportion.", "The states at the Fermi level are averaged over about 0.1 eV.", "A label such as Ti1 counts that element's sites, in the structure's order.", "The formation energy is relative to ω-Ti (lower in r²SCAN than its usual form), fcc Pt and α-Ga.", "Our list of phases has no other structure of this formula, so none was compared.", "r²SCAN can give a metal moments that are too large, or that the real one lacks, and can choose the wrong order."], "caution": "Some of these results are doubtful; see the notes after them.", "structure": {"cell": {"a": 2.816, "c": 19.486}, "sites": [["Ti", "1a", 0, 0, 0], ["Ti", "2g", 0, 0, 0.1991], ["Ti", "2g", 0, 0, 0.3973], ["Pt", "2h", 0.5, 0.5, 0.0992], ["Pt", "2h", 0.5, 0.5, 0.2985], ["Ga", "1d", 0.5, 0.5, 0.5]], "relaxed_in": "r²SCAN", "before_relaxation": {"source": "a calculated one from the Alexandria database", "space_group": "P4/mmm", "cell": {"a": 2.834, "c": 19.429}, "sites": [["Ti", "1a", 0, 0, 0], ["Ti", "2g", 0, 0, 0.1997], ["Ti", "2g", 0, 0, 0.3986], ["Pt", "2h", 0.5, 0.5, 0.0997], ["Pt", "2h", 0.5, 0.5, 0.2993], ["Ga", "1d", 0.5, 0.5, 0.5]]}}, "values": {"formation_energy_eV_per_atom": -0.895, "energy_above_hull_meV_per_atom": 26, "cohesive_energy_eV_per_atom": 5.79, "band_gap_eV": 0.0, "states_at_fermi_level_per_eV_per_atom": 0.54, "unenhanced_sommerfeld_coefficient_mJ_per_K2_per_mol_of_atoms": 1.26, "density_g_per_cm3": 11.71, "volume_Å3_per_atom": 15.45, "magnetic_order": "antiferromagnetic", "kind_of_order_is_decided_in_this_method": false, "net_moment_μB_per_formula_unit": 0.0, "formation_energy_with_spin_orbit_eV_per_atom": -0.888, "band_gap_with_spin_orbit_eV": 0.0, "states_at_fermi_level_with_spin_orbit_per_eV_per_atom": 0.54, "dimensions_of_bonding": 3, "is_polar": false, "nearest_neighbours_Å": {"Ti–Pt": 2.77, "Ga–Ga": 2.82}, "neighbours": {"Ti1": "8 Pt at 2.78 Å and 4 Ti at 2.82 Å [cuboctahedron]", "Ti2": "8 Pt at 2.78 Å and 4 Ti at 2.82 Å [cuboctahedron]", "Ti3": "4 Pt at 2.77 Å, 4 Ti at 2.82 Å and 4 Ga at 2.82 Å [cuboctahedron]", "Pt1": "8 Ti at 2.78 Å and 4 Pt at 2.82 Å [cuboctahedron]", "Pt2": "8 Ti (4 at 2.77 and 4 at 2.78 Å) and 4 Pt at 2.82 Å [cuboctahedron]", "Ga": "4 Ga at 2.82 Å and 8 Ti at 2.82 Å [cuboctahedron]"}, "shortest_distances_of_other_pairs_Å": {"Pt–Ga": 3.93}, "lowest_mixture_of_other_formulas": [{"formula": "Ti5Pt3", "space_group": "P-4m2", "share_of_atoms": 0.4, "formation_energy_eV_per_atom": -0.866, "structure_is_by_analogy": true}, {"formula": "TiPtGa", "space_group": "P-62c", "share_of_atoms": 0.3, "formation_energy_eV_per_atom": -0.909, "structure_is_by_analogy": true}, {"formula": "TiPt", "space_group": "P2_1/m", "share_of_atoms": 0.3, "formation_energy_eV_per_atom": -1.005, "structure_is_by_analogy": true}], "energy_above_that_mixture_meV_per_atom": 26}, "notes_on_the_results": {"notes": ["The magnetic order is undecided, since the lowest states are too close to rank with confidence."]}, "run_times": {"relaxation_and_ground_state": ["The learned potential PET-MAD, first guess at the structure, which DFT may not use (10 atoms): 11 s on 4 vCPUs (AMD EPYC).", "r²SCAN single point, 14 runs (10 atoms): from 10 s (200 k-points, light settings) to 39 s (324 k-points, spin-polarised, light settings) on 4 vCPUs, summing to 5.8 min.", "r²SCAN single point, 16 runs (spin-polarised): from 10 s (20 atoms, 100 k-points, light settings) to 34 s (20 atoms, 162 k-points, light settings) on 16 vCPUs (AMD EPYC), summing to 5.4 min.", "r²SCAN relaxation, 3 runs (spin-polarised, 5 steps): from 12 s (10 atoms, 242 k-points) to 58 s (20 atoms, 338 k-points) on 16 vCPUs (AMD EPYC), summing to 95 s.", "r²SCAN single point, 3 runs (20 atoms, 121 k-points, spin-polarised, light settings): 58 to 71 s each on 16 vCPUs (AMD EPYC), summing to 3.2 min.", "r²SCAN single point, 4 runs (20 atoms, 100 k-points, spin-polarised, light settings): 4.3 to 6.5 min each on 4 vCPUs (AMD EPYC), summing to 22 min.", "r²SCAN single point with band energies (20 atoms, 338 k-points, bands at 115 k-points, spin-polarised): 62 s on 16 vCPUs (AMD EPYC).", "r²SCAN single point with density of states (20 atoms, 100 k-points, 800-point k-mesh for the density of states, spin-polarised): 36 s on 16 vCPUs (AMD EPYC).", "r²SCAN+SOC single point with density of states (20 atoms, 100 k-points, 800-point k-mesh for the density of states): 2.4 min on 16 vCPUs (AMD EPYC).", "Together these used 5.7 vCPU-hours."]}}